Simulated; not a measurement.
{"formula": "NH4PdCl3", "space_group": "P-4m2", "property": "orbital make-up of the electronic states", "method": {"name": "r²SCAN, with Löwdin's projections of the states", "program": "our DFT code", "known_error": "In our tests on 61 crystals, our DFT code and VASP agreed within 0.05 eV on a centre and 1 point on a share nine times in ten, but another choice of orbitals often changes a share by 10 to 60% of itself, and typically moves a centre by 0.1 eV, or by 0.3 for an early metal's d and 0.7 for a metal's p."}, "notes": ["Our DFT code projects the states on free atoms' orbitals, made orthogonal by Löwdin's method, and our own script averages over energy, so counts and shares are approximate.", "A shell's centre is the mean energy of the middle 80% of its filled states, over all its element's atoms, and its marks are the means around their 10% and 90% points. Its count includes its share of the bonds, so a formally empty shell has one too.", "What a shell has below the lowest energy that is counted, as in the 2s bands of N, O and F, is left out, so its count can be short.", "Energies are from the valence-band top, and states are counted down to −12 eV. A shell may have gaps between its marks, so its centre is a mean and needn't be a level. Weight in a distant band can pull a mark far out, and the centre too.", "The shares of the highest filled and the lowest empty state are means over any states that are degenerate with them. Those within 0.3 eV can differ, since a flatter band nearby can outweigh that state.", "The rest of the states lies in shells that aren't named, such as most elements' outer s, or in no orbital, as between the atoms. Most metals' empty p shells aren't projected on, so their neighbours' counts and shares take in part of that weight.", "The remaining notes are on the crystal's structure and ground state.", "r²SCAN can choose the wrong magnetic order, or give one to a crystal that really has none."], "caution": "The crystal's structure or ground state is in some doubt; see the notes after the results.", "structure": {"cell": {"a": 4.969, "c": 4.924}, "sites": [["N", "1a", 0, 0, 0], ["H", "4j", 0.1682, 0, 0.1209], ["Pd", "1c", 0.5, 0.5, 0.5], ["Cl", "1b", 0.5, 0.5, 0], ["Cl", "2g", 0, 0.5, 0.5135]], "relaxed_in": "r²SCAN", "starting_structure": "a calculated one from the Alexandria database"}, "values": {"filled_shells": {"N 2p": {"electrons_per_atom": 4.2, "centre_eV": -8.74, "lower_mark_eV": -8.8, "upper_mark_eV": -8.5}, "H 1s": {"electrons_per_atom": 0.5, "centre_eV": -8.73, "lower_mark_eV": -8.8, "upper_mark_eV": -8.0}, "Pd 4d": {"electrons_per_atom": 8.7, "centre_eV": -2.42, "lower_mark_eV": -4.8, "upper_mark_eV": -0.9}, "Cl 3p": {"electrons_per_atom": 5.5, "centre_eV": -2.85, "lower_mark_eV": -5.0, "upper_mark_eV": -1.2}}, "shares_within_0.3_eV_of_the_valence_band_top_percent": {"Cl 3p": 50, "Pd 4d": 45, "the rest": 5}, "shares_within_0.3_eV_of_the_conduction_band_bottom_percent": {"Pd 4d": 60, "Cl 3p": 25, "the rest": 15}, "shares_of_the_highest_filled_state_percent": {"Cl 3p": 53, "Pd 4d": 43, "the rest": 4}, "shares_of_the_lowest_empty_state_percent": {"Pd 4d": 62, "Cl 3p": 19, "the rest": 19}}, "ground_state": {"method": "r²SCAN", "program": "our DFT code", "energy_above_hull_meV_per_atom": 12, "magnetic_order": "antiferromagnetic"}, "notes_on_the_results": {"notes": ["The remaining notes are on the crystal's structure and ground state.", "Without a U, the gap in r²SCAN of a compound with moments on an open d shell can be several times too narrow."]}, "run_times": {"this_property": ["Our DFT code, r²SCAN single point with density of states (18 atoms, 6×6×6 k-mesh, 11×11×11 k-mesh for the density of states, spin-polarised): 40 s on 16 vCPUs (Intel Xeon)."]}}